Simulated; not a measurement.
{"formula": "La3AuN", "space_group": "Cmcm", "property": "Mössbauer parameters", "of": {"nucleus": "197Au"}, "method": {"name": "r²SCAN+rVV10", "program": "dft", "known_error": "Those of linear gold(I) were 11 to 38% too small, and those of square-planar gold(III) up to 1.9 mm/s off, most of all where the measured one is near zero."}, "notes": ["Spin–orbit coupling is left out, which can move the gradients at and beside Au. In our tests it moved some heavy elements' by next to nothing, and Bi's in Bi₂Se₃ by over half.", "The line was fitted to shifts from −1.47 to +2.45 mm/s, so one outside that range may be further off."], "caution": "The crystal's structure or ground state is in some doubt; see the notes after the results.", "structure": {"cell": {"a": 5.216, "b": 13.095, "c": 7.475}, "sites": [["La", "4c", 0, 0.0397, 0.25], ["La", "8f", 0, 0.3672, 0.0229], ["Au", "4c", 0, 0.8085, 0.25], ["N", "4c", 0, 0.5184, 0.25]], "relaxed_in": "r²SCAN+rVV10", "starting_structure": "a calculated one from the Alexandria database"}, "values": {"sites": {"Au": {"isomer_shift_mm_per_s": null, "quadrupole_splitting_mm_per_s": 2.38, "Vzz_1e21_V_per_m2": 21.9, "asymmetry": 0.36, "Vzz_axis": "along b (towards a neighbouring La)"}}}, "ground_state": {"method": "r²SCAN+rVV10", "program": "dft", "energy_above_hull_meV_per_atom": 58, "magnetic_order": "none"}, "notes_on_the_results": {"notes": ["The parameters are for atoms at rest. Velocities are for the γ ray of 77.3 keV. The splitting has the sign of eQVzz, for the ground level's tabulated quadrupole moment Q of +547 mb (Stone, IAEA, INDC(NDS)-0833, 2021).", "At Au the isomer shift comes out as +7.75 mm/s.", "By Löwdin's projections in the DFT code, Au's d orbitals hold 9.54 electrons, and dxy + dx²−y² − (dxz + dyz)/2 − dz² is +0.02, with z along the axis of Vzz. These counts move charge from anions to cations, so they compare only between sites with like neighbours, and to about 0.03 electron. A positive imbalance makes Vzz more positive, but uneven p orbitals, which aren't counted, often outweigh it.", "The isomer shift is against a source in Pt, from the density at the nucleus by a straight line that is fitted to the measured shifts of 12 sites. It misses those by nearly a fifth of their range, so the shift isn't given as a value.", "The remaining notes are on the crystal's structure and ground state.", "The crystal lies 58 meV per atom above another structure of this formula, one from OQMD in space group Pnma."]}, "run_times": {"this_property": ["r²SCAN+rVV10 single point with electric field gradients (10 atoms, 1,728 k-points): 97 s on 4 vCPUs (Intel Xeon).", "r²SCAN+rVV10 single point with electric field gradients on a coarser k-mesh as a check (10 atoms, 750 k-points): 24 s on 4 vCPUs (AMD EPYC).", "r²SCAN+rVV10 single point (10 atoms, 384 k-points): 14 s on 16 vCPUs (Intel Xeon).", "Together these used 12 vCPU-minutes."]}}